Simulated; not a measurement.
{"formula": "LaMoO4F", "space_group": "C2/m", "property": "spin–orbit splittings at the band edges", "method": {"name": "r²SCAN with spin–orbit coupling", "program": "dft", "known_error": "In our tests on 11 semiconductors with no atom heavier than tellurium, r²SCAN's split-off energies were typically 5% under the measured ones (in Carrier and Wei, arXiv:cond-mat/0403409), while its gaps are usually too narrow, and its spin splittings have had only one test against measurement (Sakano et al., arXiv:1205.3005)."}, "notes": ["The bands, and so the gap, were made self-consistent with spin–orbit coupling, with no atom moved.", "The crystal has an inversion, which with time reversal keeps every level twofold, so no band's spins are split.", "Coordinates of k are in the reciprocal axes of the conventional cell.", "The remaining notes are on the crystal's structure and ground state.", "In a wide-gap oxide of Ti, V, Nb, Ta, Mo or W, the gap in r²SCAN is typically 0 to 15% below the measured edge of absorption, by our tests."], "caution": "The crystal's structure or ground state is in some doubt; see the notes after the results.", "values": {"r²SCAN_gap_without_the_coupling_eV": 4.24, "r²SCAN_gap_with_the_coupling_eV": 4.24, "valence_top_at": "Γ", "conduction_bottom_at": "zone-boundary point k = (0, 0, 0.5)", "valence_spin_splitting_meV": 0, "valence_spin_splitting_coefficient_α_eV_Å": 0, "conduction_spin_splitting_meV": 0, "conduction_spin_splitting_coefficient_α_eV_Å": 0}, "structure": {"cell": {"a": 9.981, "b": 7.666, "c": 7.152, "beta": 107.79}, "sites": [["La", "4i", 0.2054, 0, 0.11], ["Mo", "4i", 0.3502, 0, 0.7251], ["F", "4i", 0.0127, 0, 0.8248], ["O", "4i", 0.268, 0, 0.4719], ["O", "4i", 0.467, 0, 0.2238], ["O", "8j", 0.2036, 0.3195, 0.1574]], "relaxed_in": "r²SCAN", "starting_structure": "a guess, made by putting other elements into a known structure and scaling its cell"}, "ground_state": {"method": "r²SCAN", "program": "dft", "energy_above_hull_meV_per_atom": 29, "magnetic_order": "none"}, "notes_on_the_results": {"notes": ["Without the coupling, neither edge is a threefold level that lies clear of the other bands, so no split-off energy is given.", "The remaining notes are on the crystal's structure and ground state.", "The crystal's relaxation moved far from the starting structure.", "Another structure of this formula, one built by analogy with a form of SmMoO₄F, in space group P2_1/c, lies 19 meV per atom below the crystal."]}, "run_times": {"this_property": ["r²SCAN+SOC single point with band energies (14 atoms, 45 k-points, with a search for the band edges over many further k-points): 16 s on 16 vCPUs (AMD EPYC)."]}}